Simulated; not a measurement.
{"series": "added HX (0.7 per nm², or 1/2 for each (1×1) cell of the unreconstructed face), on a rearranged form of hydroxylated β-Ga₂O₃(010), with terminal OH and bridging OH", "what_changes": "the halogen X", "about": "These values are gathered from the members' own records, and the series may have further members that aren't given here. A pair of members is compared in the methods that have both. The methods disagree on it if two put it in opposite orders, each by more than any stated margin, and it's otherwise too close to tell if one is within that margin. Signs are counted likewise. A percentage is null where the mean size is within the margin. Agreement between methods doesn't show that they're right.", "quantities": [{"quantity": "the mean energy of HX(g) → HX(surface, split or whole), in eV", "methods_and_checks": ["r²SCAN+rVV10, on the lowest structures that a search on learned potentials and DFT's relaxations found. A mean or a change counts from the starting surface. RPBE, rev-vdW-DF2 and HSE06 are single points on the r²SCAN+rVV10 structures and lattice, and of those only rev-vdW-DF2 has dispersion. The cell keeps the untreated lattice, so a modified layer can be strained. Energies have no zero-point, thermal or spin–orbit terms, and none is a barrier. These values haven't been checked against measurements. The starting surface is a rearranged form, which a search with nothing added found below the surface as it was first made."], "members": [{"member": "F", "note": "The added atoms lie on the surface, and break none of its back bonds. Still whole: 0 of the 1 HF.", "r²SCAN+rVV10": -1.34, "RPBE": -0.61, "rev-vdW-DF2": -1.12, "HSE06": -1.0}, {"member": "Cl", "note": "The added atoms lie on the surface, and break none of its back bonds. Still whole: 0 of the 1 HCl.", "r²SCAN+rVV10": -1.42, "RPBE": -0.62, "rev-vdW-DF2": -1.21, "HSE06": -1.07}], "agreement": {"margin": 0.03, "all methods": {"on_each_member's_sign": {"agree": 2, "disagree": 0}, "on_each_pair's_order": {"agree": 0, "disagree": 0, "too_close_to_tell": 1}}, "RPBE against r²SCAN+rVV10": {"on_each_member's_sign": {"agree": 2, "disagree": 0}, "on_each_pair's_order": {"agree": 0, "disagree": 0, "too_close_to_tell": 1}, "mean_difference": 0.765, "mean_absolute_difference_as_percent_of_the_mean_size": 55.4, "mean_absolute_difference_in_changes_between_members_as_percent_of_their_mean_size": 87.5}, "rev-vdW-DF2 against r²SCAN+rVV10": {"on_each_member's_sign": {"agree": 2, "disagree": 0}, "on_each_pair's_order": {"agree": 1, "disagree": 0}, "mean_difference": 0.215, "mean_absolute_difference_as_percent_of_the_mean_size": 15.6, "mean_absolute_difference_in_changes_between_members_as_percent_of_their_mean_size": 12.5}, "HSE06 against r²SCAN+rVV10": {"on_each_member's_sign": {"agree": 2, "disagree": 0}, "on_each_pair's_order": {"agree": 1, "disagree": 0}, "mean_difference": 0.345, "mean_absolute_difference_as_percent_of_the_mean_size": 25.0, "mean_absolute_difference_in_changes_between_members_as_percent_of_their_mean_size": 12.5}}}, {"quantity": "the rise of the vacuum level over the slab's inside, in eV", "methods_and_checks": ["r²SCAN+rVV10, on the lowest structures that a search on learned potentials and DFT's relaxations found. A mean or a change counts from the starting surface. RPBE, rev-vdW-DF2 and HSE06 are single points on the r²SCAN+rVV10 structures and lattice, and of those only rev-vdW-DF2 has dispersion. The cell keeps the untreated lattice, so a modified layer can be strained. Energies have no zero-point, thermal or spin–orbit terms, and none is a barrier. These values haven't been checked against measurements. The starting surface is a rearranged form, which a search with nothing added found below the surface as it was first made."], "members": [{"member": "F", "r²SCAN+rVV10": 0.17, "RPBE": 0.17, "rev-vdW-DF2": 0.16, "HSE06": 0.18}, {"member": "Cl", "r²SCAN+rVV10": 0.36, "RPBE": 0.36, "rev-vdW-DF2": 0.34, "HSE06": 0.38}], "agreement": {"margin": 0.03, "all methods": {"on_each_member's_sign": {"agree": 2, "disagree": 0}, "on_each_pair's_order": {"agree": 1, "disagree": 0}}, "RPBE against r²SCAN+rVV10": {"on_each_member's_sign": {"agree": 2, "disagree": 0}, "on_each_pair's_order": {"agree": 1, "disagree": 0}, "mean_difference": 0.0, "mean_absolute_difference_as_percent_of_the_mean_size": 0.0, "mean_absolute_difference_in_changes_between_members_as_percent_of_their_mean_size": 0.0}, "rev-vdW-DF2 against r²SCAN+rVV10": {"on_each_member's_sign": {"agree": 2, "disagree": 0}, "on_each_pair's_order": {"agree": 1, "disagree": 0}, "mean_difference": -0.015, "mean_absolute_difference_as_percent_of_the_mean_size": 5.7, "mean_absolute_difference_in_changes_between_members_as_percent_of_their_mean_size": 5.3}, "HSE06 against r²SCAN+rVV10": {"on_each_member's_sign": {"agree": 2, "disagree": 0}, "on_each_pair's_order": {"agree": 1, "disagree": 0}, "mean_difference": 0.015, "mean_absolute_difference_as_percent_of_the_mean_size": 5.7, "mean_absolute_difference_in_changes_between_members_as_percent_of_their_mean_size": 5.3}}}, {"quantity": "the energy to take off H₂O(g), in eV", "methods_and_checks": ["r²SCAN+rVV10. Each value is one local removal from the lowest structure that a search found, with ligands from within 5 Å. What stays behind was only relaxed, so a value is an upper bound, and can jump by several eV between members with the atom that was within reach and how well its hole heals. All the methods share those structures, so their agreement doesn't make such a jump a trend in etching. None has been checked against a measurement. RPBE, rev-vdW-DF2 and HSE06 are single points on the r²SCAN+rVV10 structures and lattice, and of those only rev-vdW-DF2 has dispersion. The cell keeps the untreated lattice, so a modified layer can be strained. Energies have no zero-point, thermal or spin–orbit terms, and none is a barrier."], "members": [{"member": "F", "note": "Bonds cut: 1 Ga–O and 2 O–H. It had 2 of its 2 ligands, but by the net change it left 1 of those behind, and took 1 from other atoms. With the rest in its lowest known form it would be 0.87 eV in r²SCAN+rVV10.", "r²SCAN+rVV10": 1.37, "RPBE": 0.37, "rev-vdW-DF2": 1.15, "HSE06": 0.92}, {"member": "Cl", "note": "Bonds cut: 1 Ga–O. It had 2 of its 2 ligands already. With the rest in its lowest known form it would be 0.95 eV in r²SCAN+rVV10.", "r²SCAN+rVV10": 1.16, "RPBE": 0.26, "rev-vdW-DF2": 1.0, "HSE06": 0.73}], "agreement": {"margin": 0.03, "all methods": {"on_each_member's_sign": {"agree": 2, "disagree": 0}, "on_each_pair's_order": {"agree": 1, "disagree": 0}}, "RPBE against r²SCAN+rVV10": {"on_each_member's_sign": {"agree": 2, "disagree": 0}, "on_each_pair's_order": {"agree": 1, "disagree": 0}, "mean_difference": -0.95, "mean_absolute_difference_as_percent_of_the_mean_size": 75.1, "mean_absolute_difference_in_changes_between_members_as_percent_of_their_mean_size": 47.6}, "rev-vdW-DF2 against r²SCAN+rVV10": {"on_each_member's_sign": {"agree": 2, "disagree": 0}, "on_each_pair's_order": {"agree": 1, "disagree": 0}, "mean_difference": -0.19, "mean_absolute_difference_as_percent_of_the_mean_size": 15.0, "mean_absolute_difference_in_changes_between_members_as_percent_of_their_mean_size": 28.6}, "HSE06 against r²SCAN+rVV10": {"on_each_member's_sign": {"agree": 2, "disagree": 0}, "on_each_pair's_order": {"agree": 1, "disagree": 0}, "mean_difference": -0.44, "mean_absolute_difference_as_percent_of_the_mean_size": 34.8, "mean_absolute_difference_in_changes_between_members_as_percent_of_their_mean_size": 9.5}}}]}